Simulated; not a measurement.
{"step": "CCHCHC* → 2 CHC*", "face": "RuAl(110)", "about": "Part of a network of reactions for the thermal atomic layer deposition of RuAl on itself. The slab was cut from the crystal at rev-vdW-DF2's lattice (a = 2.993 Å), and is 6.3 Å thick, with its lowest 50% of atoms held and Al and Ru outermost. In rev-vdW-DF2 its surface energy is 42% above that of the lowest face that was tried, (100), at chemical potentials midway between those of the film's equilibria with its two neighbouring solids. In rev-vdW-DF2's tests of this slab with Cl, CO and an adatom, a finer k-mesh than the energies' moved an energy of adsorption by up to 0.007 eV (0.4%), a wider cell (where the site was the same) by 0.01 eV (0.6%), and more held layers by 0.05 eV (2.7%), where the percentages are of those energies' mean size. The clean slab has no moment in rev-vdW-DF2, but r²SCAN+rVV10 has a magnetic state that is 1 meV an atom lower, which isn't used.", "method": "Plane-wave PAW DFT in our DFT code. rev-vdW-DF2 made the structures and vibrations, from starts that learned potentials proposed, and r²SCAN+rVV10, optB88-vdW and RPBE are single points on those structures. optB88-vdW is close kin to rev-vdW-DF2, so their agreement shows little, and RPBE has no dispersion, so it binds large fragments too weakly. A star marks what is adsorbed. Each fragment is alone in its cell on a clean face, where a film that grows is crowded and rough. Energies are electronic, with no zero-point energy unless they say so. The slab is Al32Ru32, with its lowest 32 atoms held, in a cell of 1.01 nm² by 22.5 Å, with a dipole correction. Its k-mesh is 2×2 shifted for structures and 3×3 for energies, which are extrapolated from a Gaussian smearing of 0.2 eV. Each energy had a search for lower electronic states. rev-vdW-DF2's also tested for a magnet, and the other methods have spin only where it found one. Wavenumbers are with the slab held still, so by the reduced mass the stretch of a bond to one of its atoms is too low, by up to about half where that atom is much the lighter. Reactants and products are each at their lowest found, and apart, from runs that aren't among those timed here. Atoms count as bonded within 1.22 times the sum of their covalent radii plus 0.1 Å, and hollows of different stacking aren't told apart.", "search": "The learned potential PET-MAD began 18 scans and 40 guesses with the bonds half made, and refined the lowest, which it also tried at 24 other places. Another learned potential climbed from 32 copies of the lowest tops. DFT tried 1 of the lowest paths, and a lower one may exist. Moves between sites and conformers are taken to be faster than the step. One calculator jumped between all these structures, which is the likely cause of any warning on its trajectory's energy.", "known_errors": ["Against 15 barriers of small molecules on Ru, Rh, Ir and NiAl, derived from measurements (three are those of functionals that match molecular beams, one of them RPBE), the mean absolute error was 0.41 eV (46% of the mean size) in rev-vdW-DF2, 0.50 (55%) in r²SCAN+rVV10, 0.35 (39%) in optB88-vdW and 0.16 (18%) in RPBE. On average rev-vdW-DF2 put the 7 from the gas 0.56 eV (77%) too low, the 5 splittings on the surface 0.29 eV (31%) too low and the 3 recombinations 0.28 eV (22%) too high. In rev-vdW-DF2, 29 differences between them of over 0.2 eV (0.87 on average) were 58% off, and 86% had the right sign. So rev-vdW-DF2 missed our pass mark (0.2 eV and 25%, with differences under 50% off and 85% right in sign). RPBE met it. Trends between faces are barely tested. No measured case had a halogen, a precursor or a large ligand, or was on Mo or a silicide.", "A random 162 steps were searched again on PET-MAD alone, about three times as hard and from another seed. In rev-vdW-DF2 its top was over 0.1 eV lower (about 14% of a typical barrier) in 24, and that much higher in 11. Only 10 of the lower ones were converged saddles that lead to the products, and those were at most 0.5 eV lower.", "As a test of the program alone, VASP made r²SCAN+rVV10 single points on the same structures for 1099 steps of smaller fragments without spin. Its barriers differed from our DFT code's by a mean 0.004 eV (0.6% of their mean size), and by at most 0.03."], "outcome": "The top is a saddle that was converged on DFT's forces, with a negative curvature along its mode. DFT relaxations from its two sides gave the structures before and after it. Those could stop at 0.05 eV/Å, so either may be a shelf and no true minimum.", "top_above_the_reactants_eV": {"rev-vdW-DF2": 1.13, "r²SCAN+rVV10": 1.11, "optB88-vdW": 1.22, "RPBE": 1.21, "range": "0.11 eV, 9% of their mean size (0.11 eV without RPBE)"}, "reaction_energy_eV": {"rev-vdW-DF2": 0.33, "r²SCAN+rVV10": 0.19, "optB88-vdW": 0.37, "RPBE": 0.55, "range": "0.36 eV, 100% of their mean size (0.18 eV without RPBE)", "signs": "agree"}, "rates": {"about": "By transition-state theory, at kT/h over the highest in free energy of the top and the two sides, with no tunnelling, diffusion or count of equivalent paths. Where two fragments meet, a constant is per site, and is to be multiplied by both coverages. The adsorbate's atoms vibrate harmonically on a rigid slab, with imaginary modes and those under 50 cm⁻¹ raised to that, which understates the entropy of what is loosely bound.", "°C": [200, 300, 400], "forward": {"rev-vdW-DF2_zero_point_change_to_the_top_eV": -0.1, "rev-vdW-DF2_prefactor_over_the_top_at_300_°C_per_s": "1.2e+13", "log10_rate_constant_per_s": {"rev-vdW-DF2": [2.0, 4.0, 5.4], "r²SCAN+rVV10": [2.2, 4.2, 5.6], "optB88-vdW": [1.1, 3.2, 4.8], "RPBE": [1.1, 3.3, 4.8], "range": [1.1, 1.0, 0.8], "range_without_RPBE": [1.1, 1.0, 0.8]}}, "backward": {"rev-vdW-DF2_zero_point_change_to_the_top_eV": -0.04, "rev-vdW-DF2_prefactor_over_the_top_at_300_°C_per_s": "1.2e+13", "log10_rate_constant_per_s": {"rev-vdW-DF2": [4.9, 6.4, 7.4], "r²SCAN+rVV10": [3.6, 5.3, 6.5], "optB88-vdW": [4.4, 6.0, 7.1], "RPBE": [6.3, 7.6, 8.4], "range": [2.7, 2.3, 1.9], "range_without_RPBE": [1.3, 1.1, 0.9]}}}, "in_rev-vdW-DF2": {"apart": {"CCHCHC*": "C to 1 Al and 2 Ru (×2)", "CHC*": "C to 1 Al and 2 Ru (×2)"}, "along_the_path": {"before": {"eV_against_the_top_on_the_structures_mesh": -1.15, "parting_C2–C4_Å": 1.39, "bonded": "C to 1 Al and 2 Ru (×2)"}, "top": {"eV_against_the_top_on_the_structures_mesh": 0.0, "parting_C2–C4_Å": 2.16, "bonded": "C to 1 Al and 2 Ru (×2); C to 1 Al and 1 Ru (×2)"}, "after": {"eV_against_the_top_on_the_structures_mesh": -0.41, "parting_C2–C4_Å": 3.24, "bonded": "C to 1 Al and 2 Ru (×2); C to 1 Ru (×2)"}}, "at_the_top": {"bonds_to_the_slab_Å": {"C1–Ru(s)": [1.92, 2.1], "C1–Al(s)": [2.23], "C2–Ru(s)": [2.16], "C2–Al(s)": [2.5], "C4–Ru(s)": [2.16], "C4–Al(s)": [2.5], "C6–Ru(s)": [1.92, 2.1], "C6–Al(s)": [2.23]}, "own_bonds_Å": {"C1–C2": 1.36, "C2–H3": 1.09, "C4–H5": 1.09, "C4–C6": 1.36}, "bader_charge_e": -1.7, "bader_charges_e": {"C1": -0.66, "C2": -0.29, "H3": 0.1, "C4": -0.29, "H5": 0.1, "C6": -0.66}, "work_function_eV": {"clean": 4.91, "with_it": 4.7}, "d_band_centre_of_the_bonded_atoms_when_clean_eV": -0.83, "largest_move_of_a_slab_atom_Å": 0.14, "wavenumbers_cm-1": "391i 196 294 327 353 371 403 434 478 484 733 735 859 910 1327 1388 3096 3105", "structure_Å": "C1 0.00 0.00 1.34; C2 1.12 0.54 1.89; H3 1.32 0.92 2.89; C4 2.89 -0.71 1.89; H5 3.18 -0.39 2.89; C6 2.75 -1.95 1.34; Al(s) 1.42 -0.92 -0.12; Ru(s) 0.59 1.56 0.06; Ru(s) -1.16 -0.87 0.09; Ru(s) 4.03 -0.87 0.06; Ru(s) 2.32 -3.33 0.09"}}, "run_times": ["a search for a fragment's poses with the learned potential PET-MAD (70 atoms): 406 s on 16 vCPUs (Intel Xeon).", "a search for a step's saddles with the learned potential PET-MAD (70 atoms): 197 s on 16 vCPUs (AMD EPYC).", "rev-vdW-DF2 search for a saddle and its ends in our DFT code, with the learned potential PET-MAD choosing the steps (70 atoms): 286 s on 16 vCPUs (Intel Xeon).", "rev-vdW-DF2 relaxation of a slab in our DFT code (64 atoms): 22 s on 16 vCPUs (AMD EPYC).", "rev-vdW-DF2 single point on a slab in our DFT code, with a search for lower electronic states, 3 runs (64 to 70 atoms): 40 to 566 s each on 16 vCPUs (AMD EPYC, Intel Xeon).", "r²SCAN+rVV10 single point on a slab in our DFT code, with a search for lower electronic states, 2 runs (64 to 70 atoms): 60 to 327 s each on 16 vCPUs (AMD EPYC, Intel Xeon).", "optB88-vdW single point on a slab in our DFT code, with a search for lower electronic states, 2 runs (64 to 70 atoms): 61 to 91 s each on 16 vCPUs (Intel Xeon).", "RPBE single point on a slab in our DFT code, with a search for lower electronic states, 2 runs (64 to 70 atoms): 22 to 27 s each on 16 vCPUs (AMD EPYC, Intel Xeon).", "searches for saddles and their ends with a learned potential, and not DFT (70 atoms): 17 s on one shared H100.", "rev-vdW-DF2 force constants of an adsorbate by finite differences in our DFT code (70 atoms): 536 s on 16 vCPUs (Intel Xeon)."]}